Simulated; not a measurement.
{"formula": "WMnPd6", "space_group": "P4/mmm", "property": "magnetocrystalline anisotropy and orbital moments", "method": {"name": "r²SCAN with spin–orbit coupling, in the projected form, by second variation, summed by tetrahedra", "program": "dft", "known_error": "On 20 ferromagnetic metals in our tests, given their measured structures and orders, it had the measured easy direction for 16 and the anisotropy constant within a factor of two for 10, but another order can reverse its sign. r²SCAN has no unique form for spins that can tilt. On 60 random magnets with small cells, in the DFT code but with smearing, older PAW data and coarser k-meshes, the spin–orbit part in its multicollinear form, which we trust less, differed from the projected form's by a median of 21%, and had the other sign for 6. In the projected form, second variation came within 10% of self-consistent runs for 56 of the 58 of those that had both."}, "notes": ["With so heavy an element, second variation can be a third off a self-consistent result.", "The anisotropy is for 0 K, and includes the dipolar energy. We haven't tested the orbital moments against measurements.", "An element's sites are numbered as they come in the structure.", "The remaining notes are on the crystal's structure and ground state.", "r²SCAN can give a metal moments that are too large, or that the real one lacks, and can choose the wrong order."], "values": {"anisotropy_constant_MJ_per_m3": -0.7, "anisotropy_energy_meV_per_magnetic_atom": -0.52, "easy_plane_at_right_angles_to": "c", "direction_is_clear_of_the_k_point_error": true, "field_that_turns_it_out_of_the_plane_T": 3.5, "spin_magnetisation_T": 0.51, "orbital_moments_μB": {"spins along c": {"W": -0.072, "Mn": 0.015, "Pd1": 0.011, "Pd2": 0.011, "Pd3": 0.008}, "spins along a": {"W": -0.028, "Mn": 0.015, "Pd1": 0.003, "Pd2": 0.011, "Pd3": 0.006}}}, "structure": {"cell": {"a": 3.9, "c": 7.83}, "sites": [["W", "1a", 0, 0, 0], ["Mn", "1b", 0, 0, 0.5], ["Pd", "1c", 0.5, 0.5, 0], ["Pd", "1d", 0.5, 0.5, 0.5], ["Pd", "4i", 0, 0.5, 0.2418]], "relaxed_in": "r²SCAN", "starting_structure": "a calculated one from the Alexandria database"}, "ground_state": {"method": "r²SCAN", "program": "dft", "energy_above_hull_meV_per_atom": 16, "magnetic_order": "ferromagnetic"}, "notes_on_the_results": {"notes": ["Spin–orbit coupling is added to the collinear state by second variation. In r²SCAN the spin moments within atomic spheres are W 0.27, Mn 4.30, Pd2 0.16, Pd3 0.07 μB.", "The spins lie in the plane at right angles to c. Along c they cost 0.52 meV per magnetic atom more, so K = −0.70 MJ/m³, to within about 0.07 from the k-points and how they are summed.", "In meV per magnetic atom, the energy along a less that along c is made of −0.42 from spin–orbit coupling in second variation with smearing, −0.04 from removing the smearing and −0.06 from the dipolar fields between the atoms (without a sample's shape). Half the change in each element's spin–orbit energy is W −0.44, Mn +0.09, Pd −0.09. That splits what two elements cause together equally between them, and would add up to the first part if second order were exact.", "Orbital moments are means over a site's atoms, projected on orthogonalised (Löwdin) atomic orbitals, in second variation, and positive where parallel to the atom's spin.", "As a magnet it has no easy axis, and so no magnetic hardness.", "The dipolar part is summed over the spin density of the run without spin–orbit coupling. It leaves out each atom's field on itself, taking an atom to be all the points that lie nearest to it.", "In its projected form, r²SCAN sees the spin density only along the direction that is being tested, so a tilt of the spins away from that direction has no exchange field.", "The finest k-mesh has 3,456 points. The directions' energies are summed on it by tetrahedra, which have no smearing but converge more slowly with the k-mesh. The density, the spin and orbital moments and the elements' shares have a Gaussian smearing of 0.1 eV. The PAW data and the cutoff, of 528 eV, are the defaults of the DFT code."]}, "run_times": {"this_property": ["r²SCAN single point (8 atoms, 432 k-points, spin-polarised): 23 s on 4 vCPUs (Intel Xeon).", "NumPy and SciPy, dipolar sum over the spin density: 4 s on 4 vCPUs (Intel Xeon).", "r²SCAN single point with force-theorem magnetic anisotropy, continued from the converged state (8 atoms, 432 k-points, 3,456-point k-mesh for the non-self-consistent bands, spin-polarised): 3.5 min on 4 vCPUs (Intel Xeon).", "Together these used 16 vCPU-minutes."]}}